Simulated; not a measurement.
{"series": "A surface atom hands back one end group and leaves with two (the surface: Si(111), with one H on each top Si atom; the site: 1; the atom's end groups: HF₂; the atom's bonds to the solid: 1; the added atom: Ge)", "what_changes": "the group that moves", "about": "These values are gathered from the members' own records, and the series may have further members that aren't given here. A pair of members is compared in the methods that have both. The methods disagree on it if two put it in opposite orders, each by more than any stated margin, and it's otherwise too close to tell if one is within that margin. Signs are counted likewise. A percentage is null where the mean size is within the margin. Agreement between methods doesn't show that they're right.", "quantities": [{"quantity": "the barrier from the lowest earlier minimum on the surface to the saddle, in eV", "methods_and_checks": ["Plane-wave PAW DFT on slabs in the DFT code, with no zero-point terms. A learned potential proposed the structures, r²SCAN+rVV10 converged them, and any other method is a single point on those. Against seven measured activation energies of eliminations from silanes, halodisilanes and germanes in the gas, r²SCAN+rVV10 with zero-point terms was off by 0.18 eV on average (8%), and missed our mark on the changes between like reactions (0.28 eV off, or about 100% of their mean size). On those molecules ωB97M-V (7%) and CCSD(T) (5%) met our marks. Taking SiF₂, SiCl₂, GeCl₂ or GeBr₂ out of a whole dimer on a perfect (100) terrace needed about twice the energy that their measured desorption temperatures imply (2.1 eV or 93% more, for an assumed prefactor of 10¹⁴ per second), which missed our mark, so a real face probably loses them by another route. RPBE has no dispersion term, so can put a state that dispersion binds, as it does a large adsorbed molecule, far too high. The methods' agreement is therefore also counted without it. A value “on a cluster” is a hybrid's on the slab, corrected to the named method on a cluster that is cut from it, and so isn't independent of that hybrid's."], "members": [{"member": "F", "r²SCAN+rVV10": 1.3, "CCSD(T) on a cluster": 1.47, "HSE06-D3(BJ)": 1.4, "rev-vdW-DF2": 1.11, "RPBE": 1.22, "ωB97M-V": 1.32}, {"member": "H", "r²SCAN+rVV10": 1.87, "CCSD(T) on a cluster": 2.01, "HSE06-D3(BJ)": 1.92, "rev-vdW-DF2": 1.7, "RPBE": 1.73, "ωB97M-V": 1.97}], "agreement": {"margin": 0.03, "all methods but CCSD(T) on a cluster and RPBE": {"on_each_member's_sign": {"agree": 2, "disagree": 0}, "on_each_pair's_order": {"agree": 1, "disagree": 0}}, "all methods": {"on_each_member's_sign": {"agree": 2, "disagree": 0}, "on_each_pair's_order": {"agree": 1, "disagree": 0}}, "HSE06-D3(BJ) against r²SCAN+rVV10": {"on_each_member's_sign": {"agree": 2, "disagree": 0}, "on_each_pair's_order": {"agree": 1, "disagree": 0}, "mean_difference": 0.075, "mean_absolute_difference_as_percent_of_the_mean_size": 4.7, "mean_absolute_difference_in_changes_between_members_as_percent_of_their_mean_size": 8.8}, "rev-vdW-DF2 against r²SCAN+rVV10": {"on_each_member's_sign": {"agree": 2, "disagree": 0}, "on_each_pair's_order": {"agree": 1, "disagree": 0}, "mean_difference": -0.18, "mean_absolute_difference_as_percent_of_the_mean_size": 11.4, "mean_absolute_difference_in_changes_between_members_as_percent_of_their_mean_size": 3.5}, "ωB97M-V against r²SCAN+rVV10": {"on_each_member's_sign": {"agree": 2, "disagree": 0}, "on_each_pair's_order": {"agree": 1, "disagree": 0}, "mean_difference": 0.06, "mean_absolute_difference_as_percent_of_the_mean_size": 3.8, "mean_absolute_difference_in_changes_between_members_as_percent_of_their_mean_size": 14.0}, "CCSD(T) on a cluster against r²SCAN+rVV10": {"on_each_member's_sign": {"agree": 2, "disagree": 0}, "on_each_pair's_order": {"agree": 1, "disagree": 0}, "mean_difference": 0.155, "mean_absolute_difference_as_percent_of_the_mean_size": 9.8, "mean_absolute_difference_in_changes_between_members_as_percent_of_their_mean_size": 5.3}, "RPBE against r²SCAN+rVV10": {"on_each_member's_sign": {"agree": 2, "disagree": 0}, "on_each_pair's_order": {"agree": 1, "disagree": 0}, "mean_difference": -0.11, "mean_absolute_difference_as_percent_of_the_mean_size": 6.9, "mean_absolute_difference_in_changes_between_members_as_percent_of_their_mean_size": 10.5}}}, {"quantity": "the largest rise on the whole way from the reactants to the products, any desorption included, in eV", "methods_and_checks": ["Plane-wave PAW DFT on slabs in the DFT code, with no zero-point terms. A learned potential proposed the structures, r²SCAN+rVV10 converged them, and any other method is a single point on those. Against seven measured activation energies of eliminations from silanes, halodisilanes and germanes in the gas, r²SCAN+rVV10 with zero-point terms was off by 0.18 eV on average (8%), and missed our mark on the changes between like reactions (0.28 eV off, or about 100% of their mean size). On those molecules ωB97M-V (7%) and CCSD(T) (5%) met our marks. Taking SiF₂, SiCl₂, GeCl₂ or GeBr₂ out of a whole dimer on a perfect (100) terrace needed about twice the energy that their measured desorption temperatures imply (2.1 eV or 93% more, for an assumed prefactor of 10¹⁴ per second), which missed our mark, so a real face probably loses them by another route. RPBE has no dispersion term, so can put a state that dispersion binds, as it does a large adsorbed molecule, far too high. The methods' agreement is therefore also counted without it. A value “on a cluster” is a hybrid's on the slab, corrected to the named method on a cluster that is cut from it, and so isn't independent of that hybrid's."], "members": [{"member": "F", "r²SCAN+rVV10": 1.3, "CCSD(T) on a cluster": 1.47, "HSE06-D3(BJ)": 1.4, "rev-vdW-DF2": 1.11, "RPBE": 1.22, "ωB97M-V": 1.32}, {"member": "H", "r²SCAN+rVV10": 1.87, "CCSD(T) on a cluster": 2.01, "HSE06-D3(BJ)": 1.92, "rev-vdW-DF2": 1.7, "RPBE": 1.73, "ωB97M-V": 1.97}], "agreement": {"margin": 0.03, "all methods but CCSD(T) on a cluster and RPBE": {"on_each_member's_sign": {"agree": 2, "disagree": 0}, "on_each_pair's_order": {"agree": 1, "disagree": 0}}, "all methods": {"on_each_member's_sign": {"agree": 2, "disagree": 0}, "on_each_pair's_order": {"agree": 1, "disagree": 0}}, "HSE06-D3(BJ) against r²SCAN+rVV10": {"on_each_member's_sign": {"agree": 2, "disagree": 0}, "on_each_pair's_order": {"agree": 1, "disagree": 0}, "mean_difference": 0.075, "mean_absolute_difference_as_percent_of_the_mean_size": 4.7, "mean_absolute_difference_in_changes_between_members_as_percent_of_their_mean_size": 8.8}, "rev-vdW-DF2 against r²SCAN+rVV10": {"on_each_member's_sign": {"agree": 2, "disagree": 0}, "on_each_pair's_order": {"agree": 1, "disagree": 0}, "mean_difference": -0.18, "mean_absolute_difference_as_percent_of_the_mean_size": 11.4, "mean_absolute_difference_in_changes_between_members_as_percent_of_their_mean_size": 3.5}, "ωB97M-V against r²SCAN+rVV10": {"on_each_member's_sign": {"agree": 2, "disagree": 0}, "on_each_pair's_order": {"agree": 1, "disagree": 0}, "mean_difference": 0.06, "mean_absolute_difference_as_percent_of_the_mean_size": 3.8, "mean_absolute_difference_in_changes_between_members_as_percent_of_their_mean_size": 14.0}, "CCSD(T) on a cluster against r²SCAN+rVV10": {"on_each_member's_sign": {"agree": 2, "disagree": 0}, "on_each_pair's_order": {"agree": 1, "disagree": 0}, "mean_difference": 0.155, "mean_absolute_difference_as_percent_of_the_mean_size": 9.8, "mean_absolute_difference_in_changes_between_members_as_percent_of_their_mean_size": 5.3}, "RPBE against r²SCAN+rVV10": {"on_each_member's_sign": {"agree": 2, "disagree": 0}, "on_each_pair's_order": {"agree": 1, "disagree": 0}, "mean_difference": -0.11, "mean_absolute_difference_as_percent_of_the_mean_size": 6.9, "mean_absolute_difference_in_changes_between_members_as_percent_of_their_mean_size": 10.5}}}, {"quantity": "the reaction energy, in eV", "methods_and_checks": ["Plane-wave PAW DFT on slabs in the DFT code, with no zero-point terms. A learned potential proposed the structures, r²SCAN+rVV10 converged them, and any other method is a single point on those. Against seven measured activation energies of eliminations from silanes, halodisilanes and germanes in the gas, r²SCAN+rVV10 with zero-point terms was off by 0.18 eV on average (8%), and missed our mark on the changes between like reactions (0.28 eV off, or about 100% of their mean size). On those molecules ωB97M-V (7%) and CCSD(T) (5%) met our marks. Taking SiF₂, SiCl₂, GeCl₂ or GeBr₂ out of a whole dimer on a perfect (100) terrace needed about twice the energy that their measured desorption temperatures imply (2.1 eV or 93% more, for an assumed prefactor of 10¹⁴ per second), which missed our mark, so a real face probably loses them by another route. RPBE has no dispersion term, so can put a state that dispersion binds, as it does a large adsorbed molecule, far too high. The methods' agreement is therefore also counted without it. A value “on a cluster” is a hybrid's on the slab, corrected to the named method on a cluster that is cut from it, and so isn't independent of that hybrid's."], "members": [{"member": "F", "r²SCAN+rVV10": 1.26, "CCSD(T) on a cluster": 1.09, "HSE06-D3(BJ)": 1.32, "rev-vdW-DF2": 0.94, "RPBE": 0.58, "ωB97M-V": 1.0}, {"member": "H", "r²SCAN+rVV10": 0.8, "CCSD(T) on a cluster": 0.66, "HSE06-D3(BJ)": 0.87, "rev-vdW-DF2": 0.46, "RPBE": 0.07, "ωB97M-V": 0.56}], "agreement": {"margin": 0.03, "all methods but CCSD(T) on a cluster and RPBE": {"on_each_member's_sign": {"agree": 2, "disagree": 0}, "on_each_pair's_order": {"agree": 1, "disagree": 0}}, "all methods": {"on_each_member's_sign": {"agree": 2, "disagree": 0}, "on_each_pair's_order": {"agree": 1, "disagree": 0}}, "HSE06-D3(BJ) against r²SCAN+rVV10": {"on_each_member's_sign": {"agree": 2, "disagree": 0}, "on_each_pair's_order": {"agree": 1, "disagree": 0}, "mean_difference": 0.065, "mean_absolute_difference_as_percent_of_the_mean_size": 6.3, "mean_absolute_difference_in_changes_between_members_as_percent_of_their_mean_size": 2.2}, "rev-vdW-DF2 against r²SCAN+rVV10": {"on_each_member's_sign": {"agree": 2, "disagree": 0}, "on_each_pair's_order": {"agree": 1, "disagree": 0}, "mean_difference": -0.33, "mean_absolute_difference_as_percent_of_the_mean_size": 32.0, "mean_absolute_difference_in_changes_between_members_as_percent_of_their_mean_size": 4.3}, "ωB97M-V against r²SCAN+rVV10": {"on_each_member's_sign": {"agree": 2, "disagree": 0}, "on_each_pair's_order": {"agree": 1, "disagree": 0}, "mean_difference": -0.25, "mean_absolute_difference_as_percent_of_the_mean_size": 24.3, "mean_absolute_difference_in_changes_between_members_as_percent_of_their_mean_size": 4.3}, "CCSD(T) on a cluster against r²SCAN+rVV10": {"on_each_member's_sign": {"agree": 2, "disagree": 0}, "on_each_pair's_order": {"agree": 1, "disagree": 0}, "mean_difference": -0.155, "mean_absolute_difference_as_percent_of_the_mean_size": 15.0, "mean_absolute_difference_in_changes_between_members_as_percent_of_their_mean_size": 6.5}, "RPBE against r²SCAN+rVV10": {"on_each_member's_sign": {"agree": 2, "disagree": 0}, "on_each_pair's_order": {"agree": 1, "disagree": 0}, "mean_difference": -0.705, "mean_absolute_difference_as_percent_of_the_mean_size": 68.4, "mean_absolute_difference_in_changes_between_members_as_percent_of_their_mean_size": 10.9}}}]}